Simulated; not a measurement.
{"formula": "Ag3SnCl7", "space_group": "Cm", "property": "orbital make-up of the electronic states", "method": {"name": "r²SCAN+rVV10, with Löwdin's projections of the states", "program": "our DFT code", "known_error": "In our tests on 61 crystals, our DFT code and VASP agreed within 0.05 eV on a centre and 1 point on a share nine times in ten, but another choice of orbitals often changes a share by 10 to 60% of itself, and typically moves a centre by 0.1 eV, or by 0.3 for an early metal's d and 0.7 for a metal's p."}, "notes": ["Our DFT code projects the states on free atoms' orbitals, made orthogonal by Löwdin's method, and our own script averages over energy, so counts and shares are approximate.", "A shell's centre is the mean energy of the middle 80% of its filled states, over all its element's atoms, and its marks are the means around their 10% and 90% points. Its count includes its share of the bonds, so a formally empty shell has one too.", "Energies are from the valence-band top, and states are counted down to −12 eV, or −17 for Sn 5s, Sn 5p and Cl 3p. A shell may have gaps between its marks, so its centre is a mean and needn't be a level. Weight in a distant band can pull a mark far out, and the centre too.", "The shares of the highest filled and the lowest empty state are means over any states that are degenerate with them. Those within 0.3 eV can differ, since a flatter band nearby can outweigh that state.", "The rest of the states lies in shells that aren't named, such as most elements' outer s, or in no orbital, as between the atoms. Most metals' empty p shells aren't projected on, so their neighbours' counts and shares take in part of that weight.", "These states are calculated without spin–orbit coupling, which would split Sn 5p.", "The remaining notes are on the crystal's structure and ground state.", "r²SCAN+rVV10 puts Cu's and Ag's filled d levels too high, so such a compound's gap is typically 1 to 2 eV too narrow, and can close."], "caution": "The crystal's structure or ground state is in some doubt; see the notes after the results.", "structure": {"cell": {"a": 8.486, "b": 10.08, "c": 6.357, "beta": 104.87}, "sites": [["Ag", "2a", 0, 0, 0], ["Ag", "4b", 0.0451, 0.2545, 0.4313], ["Sn", "2a", 0.5275, 0, 0.9174], ["Cl", "2a", 0.0268, 0, 0.4061], ["Cl", "2a", 0.3298, 0, 0.1349], ["Cl", "2a", 0.7337, 0, 0.7011], ["Cl", "4b", 0.1844, 0.3209, 0.1388], ["Cl", "4b", 0.3754, 0.1775, 0.6865]], "relaxed_in": "r²SCAN+rVV10", "starting_structure": "a calculated one from the Alexandria database"}, "values": {"filled_shells": {"Ag 4d": {"electrons_per_atom": 9.9, "centre_eV": -2.01, "lower_mark_eV": -3.6, "upper_mark_eV": -0.8}, "Sn 5s": {"electrons_per_atom": 1.1, "centre_eV": -9.11, "lower_mark_eV": -16.1, "upper_mark_eV": -6.2}, "Sn 5p": {"electrons_per_atom": 1.8, "centre_eV": null, "lower_mark_eV": null, "upper_mark_eV": -3.4}, "Cl 3p": {"electrons_per_atom": 5.5, "centre_eV": -2.94, "lower_mark_eV": -4.9, "upper_mark_eV": -0.9}}, "shares_within_0.3_eV_of_the_valence_band_top_percent": {"Cl 3p": 49, "Ag 4d": 48, "the rest": 2}, "shares_within_0.3_eV_of_the_conduction_band_bottom_percent": {"Cl 3p": 38, "Sn 5s": 33, "Ag 4d": 3, "the rest": 25}, "shares_of_the_highest_filled_state_percent": {"Cl 3p": 53, "Ag 4d": 46, "the rest": 1}, "shares_of_the_lowest_empty_state_percent": {"Cl 3p": 33, "Sn 5s": 31, "Ag 4d": 3, "the rest": 33}}, "ground_state": {"method": "r²SCAN+rVV10", "program": "our DFT code", "energy_above_hull_meV_per_atom": 57, "magnetic_order": "none"}, "notes_on_the_results": {"notes": ["Part of Sn 5p lies far down, among the s bands, which pull its lower mark down to −15.5 eV, and can pull its centre too, which comes out at −8.34 eV, so neither is given as a value.", "The remaining notes are on the crystal's structure and ground state.", "The crystal's relaxation moved far from the starting structure.", "Started from a learned potential's guess instead, DFT relaxes the crystal into another form, with space group Cm and 24.95 Å³ per atom, which is 3 meV per atom lower."]}, "run_times": {"this_property": ["Our DFT code, r²SCAN+rVV10 single point with density of states (11 atoms, 4×4×4 k-mesh, 9×9×9 k-mesh for the density of states): 64 s on 16 vCPUs (Intel Xeon)."]}}